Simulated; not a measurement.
{"formula": "Sc", "space_group": "Fm-3m", "property": "Bader charges", "method": {"name": "r²SCAN, with Bader's analysis of the density", "program": "our DFT code", "known_error": "In our tests on over 100 crystals, our DFT code's and VASP's mean charges of an element differed by 0.01 e in the median, and by about 0.3 e at most, in perchlorates, where our DFT code's match a calculation with all the electrons."}, "notes": ["A Bader charge is not an oxidation state: in a salt it's usually smaller, and in an alloy it also counts how the atoms share the space.", "Our own script averages the atoms' charges, and gives any maximum of the density on a bond between two like atoms of a non-metal or metalloid to those atoms.", "Electrons between the atoms, as in an electride, count as an atom's unless the density has a maximum there.", "The remaining notes are on the crystal's structure and ground state.", "A real form can lie above another if it is made at high pressure or temperature. DFT can also misrank two forms, as r²SCAN puts rutile above anatase, and hcp Co above bcc.", "r²SCAN can give a metal moments that are too large, or that the real one lacks, and can choose the wrong order."], "caution": "Some of these results are doubtful; see the notes after them.", "structure": {"cell": {"a": 4.673}, "sites": [["Sc", "4a", 0, 0, 0]], "relaxed_in": "r²SCAN", "starting_structure": "a calculated one from the Alexandria database"}, "values": {"mean_charges_e": {"Sc": null}, "mean_basin_volumes_Å3": {"Sc": 23.3}, "electrons_outside_the_atoms_per_formula_unit": null}, "ground_state": {"method": "r²SCAN", "program": "our DFT code", "energy_above_hull_meV_per_atom": 70, "magnetic_order": "ferromagnetic"}, "notes_on_the_results": {"notes": ["The density has maxima away from the nuclei, whose 0.26 electrons per formula unit belong to no atom.", "Some are so faint that a small change of the density could remove them. Sc has +0.26 e with them and about +0.00 without, so its charge is not settled.", "The basins leave out 9% of the cell, where the density is under 0.001 electrons per bohr³ or belongs to no atom.", "The remaining notes are on the crystal's structure and ground state.", "Another structure of this formula, a measured one (COD 9011704) in space group P6_3/mmc, lies 70 meV per atom below the crystal."]}, "run_times": {"this_property": ["Our DFT code, r²SCAN single point with Bader charges (1 atom, 20×20×20 k-mesh, spin-polarised): 11 s on 4 vCPUs (Intel Xeon)."]}}